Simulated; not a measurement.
{"formula": "LaPd4Au", "space_group": "Cmmm", "property": "relaxed structure and formation energy", "method": {"name": "r²SCAN", "program": "dft", "known_error": "On alloys and other crystals with few anions or none in our tests, it missed measured formation enthalpies by 0.05 eV per atom and volumes by 1.5% on average. Its competing phases and elements may have used one too. Put on one zero, their energies agreed within 0.13 meV per atom in nine of ten, but about one magnetic run in fifty ended in another state."}, "notes": ["A learned potential took the relaxation's first steps, and DFT finished it. No distortion of lower symmetry was looked for, except any that an order of spins or orbitals brings, so the crystal may be unstable against one.", "The values with spin–orbit coupling rest on a further run, with no atom moved. All the others leave it out.", "The hull is built from a list of measured and predicted phases of these elements, in the same method. Most of those were relaxed by a learned potential and then loosely by DFT, which in a few left the potential's cell as it was.", "In our tests the cohesive energies of 22 transition metals missed by 0.4 eV per atom on average, and a compound carries its elements' errors in proportion.", "The states at the Fermi level are averaged over about 0.1 eV.", "A label such as Pd1 counts that element's sites, in the structure's order.", "The formation energy is relative to double hcp La, fcc Pd (ferromagnetic in r²SCAN, unlike the real metal; the moments lower that metal by about 10 meV per Pd atom) and fcc Au."], "values": {"formation_energy_eV_per_atom": -0.645, "energy_above_hull_meV_per_atom": 0, "cohesive_energy_eV_per_atom": 4.6, "band_gap_eV": 0.0, "states_at_fermi_level_per_eV_per_atom": 0.47, "unenhanced_sommerfeld_coefficient_mJ_per_K2_per_mol_of_atoms": 1.1, "density_g_per_cm3": 11.13, "volume_Å3_per_atom": 18.93, "magnetic_order": "none", "formation_energy_with_spin_orbit_eV_per_atom": -0.649, "band_gap_with_spin_orbit_eV": 0.0, "states_at_fermi_level_with_spin_orbit_per_eV_per_atom": 0.48, "dimensions_of_bonding": 3, "is_polar": false, "nearest_neighbours_Å": {"Pd–Pd": 2.68, "Pd–Au": 2.7, "La–Pd": 3.07}, "neighbours": {"La": "14 Pd (2 at 3.07, 4 at 3.13 and 8 at 3.52 Å) and 4 Au at 3.50 Å", "Pd1": "6 Pd (2 at 2.68 and 4 at 2.72 Å), 2 Au at 2.70 Å and 4 La at 3.52 Å [icosahedron]", "Pd2": "7 Pd (4 at 2.72, 2 at 3.05 and 1 at 3.24 Å), 2 Au at 2.78 Å and 3 La (1 at 3.07 and 2 at 3.13 Å)", "Au": "8 Pd (4 at 2.70 and 4 at 2.78 Å) and 4 La at 3.50 Å [icosahedron]"}, "lowest_mixture_of_other_formulas": [{"formula": "La2Pd7Au3", "space_group": "Pmm2", "share_of_atoms": 0.667, "formation_energy_eV_per_atom": -0.656, "structure_is_from": "our own calculations"}, {"formula": "LaPd5", "space_group": "P6/mmm", "share_of_atoms": 0.333, "formation_energy_eV_per_atom": -0.594, "structure_is_from": "the Materials Project"}], "energy_above_that_mixture_meV_per_atom": -9}, "structure": {"cell": {"a": 5.357, "b": 9.382, "c": 4.519}, "sites": [["La", "2a", 0, 0, 0], ["Pd", "4f", 0.25, 0.25, 0.5], ["Pd", "4i", 0, 0.3272, 0], ["Au", "2c", 0.5, 0, 0.5]], "relaxed_in": "r²SCAN", "before_relaxation": {"source": "a guess, made by putting other elements into another crystal's structure, and relaxing or resizing it with learned potentials", "space_group": "Cmmm", "cell": {"a": 5.393, "b": 9.331, "c": 4.524}, "sites": [["La", "2a", 0, 0, 0], ["Pd", "4f", 0.25, 0.25, 0.5], ["Pd", "4i", 0, 0.3275, 0], ["Au", "2c", 0.5, 0, 0.5]]}}, "notes_on_the_results": {"notes": ["An estimate puts this formula's other structure higher. It rests on a stored DFT result in the DFT code's r²SCAN+rVV10, shifted by a fit to the scale of the DFT code's r²SCAN. Only the shift depends on a structure that a learned potential relaxed. The nearest is in space group F-43m, and is estimated to lie about 25 meV per atom higher.", "The relaxed crystal is itself among the listed phases, one built by analogy with a form of LaNi₄Pt.", "No lower state came from starting with parallel or opposed spins."]}, "run_times": {"relaxation_and_ground_state": ["The learned potential PET-MAD, first guess at the structure, which DFT may not use (6 atoms): 20 s on 4 vCPUs (Intel Xeon).", "r²SCAN single point, 12 runs: from 8 s (6 atoms, 300 k-points, light settings) to 35 s (12 atoms, 150 k-points, spin-polarised, light settings) on 4 vCPUs (AMD EPYC), summing to 3.9 min.", "r²SCAN relaxation (6 atoms, 336 k-points, 8 steps): 26 s on 4 vCPUs (AMD EPYC).", "r²SCAN single point with band energies (6 atoms, 360 k-points, bands at 315 k-points): 9 s on 16 vCPUs (AMD EPYC).", "r²SCAN single point with density of states (6 atoms, 216 k-points, 1,728-point k-mesh for the density of states): 27 s on 4 vCPUs (AMD EPYC).", "r²SCAN+SOC single point with density of states (6 atoms, 216 k-points, 1,728-point k-mesh for the density of states): 26 s on 16 vCPUs (AMD EPYC).", "Together these used 30 vCPU-minutes."]}}